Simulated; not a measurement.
{"formula": "AuO", "space_group": "P2_1/c", "property": "refractive index and optical absorption", "method": {"name": "r²SCAN by independent particles, moved to HSE06's gap, without excitons, local fields, phonons or spin–orbit coupling", "program": "dft", "known_error": "In our tests on 54 crystals with direct gaps over 1.2 eV, it missed the refractive index measured below the gap by 3% on average, while Abbe numbers were about a quarter too high, and absorption near the edge was often only half the measured."}, "notes": ["The onsets share the error of HSE06's gap. In our one test on a compound with trivalent Cu, Ag or Au, the mixed-valent AgO, HSE06's gap was a few tenths of an eV narrower than the measured one, though it often overstates other metals' gaps between d levels.", "Coordinates of k are in the reciprocal axes of the conventional cell."], "caution": "Some of these results are doubtful; see the notes after them.", "structure": {"cell": {"a": 5.898, "b": 3.783, "c": 5.64, "beta": 110.34}, "sites": [["Au", "2a", 0, 0, 0], ["Au", "2d", 0.5, 0, 0.5], ["O", "4e", 0.1942, 0.2269, 0.809]], "relaxed_in": "r²SCAN", "starting_structure": "a calculated one from the Open Quantum Materials Database"}, "values": {"refractive_index_at_long_wavelengths": 3.1, "electronic_permittivity": 9.6, "refractive_index_at_589_nm": 3.68, "refractive_index_at_589_nm_by_polarisation": {"along b": 3.47, "nearly perpendicular to the ab plane": 3.57, "at 9° from a": 3.98}, "birefringence_at_long_wavelengths": 0.689, "birefringence_at_589_nm": 0.518, "abbe_number": null, "onset_of_direct_absorption_at_1_per_μm_eV": 1.34, "onset_above_band_gap_eV": 0.38, "onset_of_direct_absorption_at_10_per_μm_eV": 1.6, "direct_absorption_at_589_nm_per_μm": 10, "efficiency_of_an_ideal_solar_cell_0.5_μm_thick_by_direct_absorption_percent": 21.2}, "ground_state": {"method": "r²SCAN", "program": "dft", "energy_above_hull_meV_per_atom": 11, "magnetic_order": "none"}, "notes_on_the_results": {"notes": ["Every transition is moved up by 0.68 eV, which makes the least direct gap 1.34 eV, as in HSE06. The band gap in HSE06 is 0.96 eV, and without phonons nothing is absorbed between the two.", "The transition across r²SCAN's least direct gap, at a point near k = (0.25, 0.02, −0.15), is weak: its Kane energy 2|p|²/m is 0.55 eV, as a mean over polarisations. No transition at that point up to 3.0 eV higher has a mean Kane energy of 1 eV.", "Some polarisation reaches 1 per μm at 1.34 eV, and at 1.57 eV all of them do, a spread of 0.23 eV. The first polarisation lies at 3° from c and the last at 31° from a, 82° apart.", "Up to 8 eV, the mean ε₂, smoothed by 0.1 eV, has peaks of 4.2 at 1.6 eV, 9.4 at 2.7 eV, 6.8 at 5.5 eV and 6.4 at 7.2 eV.", "Light of 589 nm lies above the direct gap, so the index there is the real part of a complex one, which we haven't tested and which can change fast with the wavelength. The mean index rises by 0.0375 from 656 to 486 nm, for an Abbe number of 72.0, which doesn't count, since the crystal absorbs at or near those wavelengths.", "Sunlight (AM1.5G) offers 50.4 mA/cm² above the band gap of 0.96 eV, of which a film 500 nm thick on a mirror, with no reflection at its front, absorbs 34.8 by direct transitions. With only the radiative loss of a perfect absorber with that gap, a film's efficiency would be 21.2%. With so indirect a gap a real film also absorbs with a phonon's help, as silicon does, and could be far more efficient. That is as uncertain as the absorption near the edge.", "The shift exceeds the gap that it corrects, so the strength of the absorption near the edge is uncertain. If p, d or f levels of Au form a band edge, spin–orbit coupling mixes them, which can brighten a weak or forbidden transition, though not one that parity forbids, and can shrink the spread between polarisations.", "Spin–orbit coupling, which is left out, narrows the least direct gap by 0.06 eV, and may move the onsets by as much.", "In hindsight, the test on AgO probably shows no error of HSE06's.", "The remaining notes are on the crystal's structure and ground state.", "Another structure of this formula, one from OQMD in space group C2/c, lies 7 meV per atom below the crystal.", "In r²SCAN, a gap as narrow as this crystal's is often half the real one, or less."]}, "run_times": {"this_property": ["HSE06 single point with band energies (8 atoms, 120 k-points, bands at 4 k-points): 36 s on 16 vCPUs (AMD EPYC).", "r²SCAN single point with independent-particle optics (8 atoms, 288 k-points, 144-point k-mesh for the optics, 76 bands, k·p interpolation between the k-points): 43 s on 4 vCPUs (AMD EPYC).", "r²SCAN single point with independent-particle optics (8 atoms, 288 k-points, 1 k-point for the optics, 12 empty bands): 18 s on 4 vCPUs (AMD EPYC).", "Together these used 14 vCPU-minutes."]}}